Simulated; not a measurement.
{"formula": "TiNb2Te2Se4", "space_group": "Cm", "property": "Bader charges", "method": {"name": "r²SCAN+rVV10, with Bader's analysis of the density", "program": "our DFT code", "known_error": "In our tests on over 100 crystals, our DFT code's and VASP's mean charges of an element differed by 0.01 e in the median, and by about 0.3 e at most, in perchlorates, where our DFT code's match a calculation with all the electrons."}, "notes": ["A Bader charge is not an oxidation state: in a salt it's usually smaller, and in an alloy it also counts how the atoms share the space.", "Our own script averages the atoms' charges, and gives any maximum of the density on a bond between two like atoms of a non-metal or metalloid to those atoms.", "Electrons between the atoms, as in an electride, count as an atom's unless the density has a maximum there.", "The values leave out spin–orbit coupling.", "The remaining notes are on the crystal's structure and ground state.", "r²SCAN+rVV10 can give a metal moments that are too large, or that the real one lacks, and can choose the wrong order."], "values": {"mean_charges_e": {"Ti": 1.41, "Nb": 1.55, "Te": -0.67, "Se": -0.79}, "mean_basin_volumes_Å3": {"Ti": 10.9, "Nb": 14.2, "Te": 33.3, "Se": 27.8}}, "structure": {"cell": {"a": 6.148, "b": 3.535, "c": 20.114, "beta": 95.86}, "sites": [["Ti", "2a", 0, 0, 0], ["Nb", "2a", 0.2142, 0, 0.6619], ["Nb", "2a", 0.4415, 0, 0.3408], ["Te", "2a", 0.2966, 0, 0.9085], ["Te", "2a", 0.3577, 0, 0.0918], ["Se", "2a", 0.081, 0, 0.2582], ["Se", "2a", 0.1358, 0, 0.4229], ["Se", "2a", 0.5198, 0, 0.5798], ["Se", "2a", 0.5746, 0, 0.7444]], "relaxed_in": "r²SCAN+rVV10", "starting_structure": "a calculated one from the Alexandria database"}, "ground_state": {"method": "r²SCAN+rVV10", "program": "our DFT code", "energy_above_hull_meV_per_atom": 100, "magnetic_order": "ferromagnetic"}, "notes_on_the_results": {"notes": ["The remaining notes are on the crystal's structure and ground state.", "The crystal's structure is within 0.1 Å of space group R3m.", "The crystal's relaxation began in space group P3m1 with 9 atoms in the primitive cell, and didn't keep that symmetry."]}, "run_times": {"this_property": ["Our DFT code, r²SCAN+rVV10 single point with Bader charges (36 atoms, 108 k-points, spin-polarised): 14 min on 16 vCPUs (Intel Xeon)."]}}